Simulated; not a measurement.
{"formula": "CaScPdPt", "space_group": "F-43m", "property": "optical response and colour of a metal", "method": {"name": "r²SCAN", "program": "dft", "known_error": "In our tests on 21 metals, its reflectance near 633 nm missed the measured one by 4 percentage points in the median, but by 19 to 28 in copper, TiN and AuAl₂, and in an earlier test by 38 in VN."}, "notes": ["The spectrum is that of independent particles, without local fields or spin–orbit coupling. The free electrons' damping isn't calculated, but taken as 0.1 eV. The transitions between bands are smeared by 0.1 eV, and their lifetimes, which would smooth peaks and dips, are left out.", "A reflectance is a flat surface's at normal incidence, and the colour is that of its mirror reflection in daylight. They and ε are means over polarisations. The film is free-standing and has that mean ε, and the sunlight is AM1.5G. The sphere is far smaller than the wavelength, and a value for a range is a mean over photon energy.", "The lowest plasmon is taken as the first energy at which ε₁ rises through zero with an ε₂ under 2, or under 5 if that zero is sharp. The strongest peak of energy loss can lie far higher. Over 8 eV ε₁ often grazes zero, so the plasmon can be many eV wide, and another zero could have counted. Its energy hasn't been tested against measurement."], "values": {"unscreened_plasma_energy_of_free_electrons_eV": 5.85, "lowest_plasmon_eV": 10.97, "interband_onset_eV": null, "reflectance_percent": {"450 nm": 50, "550 nm": 55, "633 nm": 60, "650 nm": 61}, "permittivity_at_633_nm": {"ε1": -6.6, "ε2": 10}, "interband_ε2": {"0.5 eV": 50, "0.75 eV": 23, "1 eV": 29, "1.25 eV": 21, "1.5 eV": 14, "2 eV": 9.7, "3 eV": 4.9, "5 eV": 9.2}, "plasmonic_quality_−ε1/ε2_at_633_nm": 0.65, "colour_CIELAB": {"L*": 79, "a*": 2, "b*": 7, "C*": 7}, "sunlight_absorbed_by_an_opaque_piece_percent": 35, "daylight_through_a_10_nm_film_percent": 41, "absorption_of_a_small_sphere_in_water_um2_per_um3": {"400 to 700 nm": 33, "700 to 1350 nm": 5.4}, "mean_interband_ε2_from_800_to_2500_nm": 25}, "structure": {"cell": {"a": 6.733}, "sites": [["Ca", "4a", 0, 0, 0], ["Sc", "4b", 0.5, 0.5, 0.5], ["Pd", "4c", 0.25, 0.25, 0.25], ["Pt", "4d", 0.75, 0.75, 0.75]], "relaxed_in": "r²SCAN", "starting_structure": "a calculated one from the Alexandria database"}, "ground_state": {"method": "r²SCAN", "program": "dft", "energy_above_hull_meV_per_atom": 77, "magnetic_order": "none"}, "notes_on_the_results": {"notes": ["The mean ε₁ first rises through zero at 3.18 eV, but with an ε₂ of 4.6 that is too damped to count as a plasmon. With such a loss a zero counts only if its width is under a fifth of its energy, and this one's width is 1.28 eV. The lowest zero that is sharp, or has little loss, is the plasmon at 10.97 eV.", "Up to 8 eV, the mean ε₂ of the transitions between bands has a local peak of 12 at 4.6 eV. It is already over 1 at 0.3 eV, the lowest energy that is looked at, so no onset is given. A clear window, in which it stays under 1 just above the plasmon, is looked for only where the plasmon lies under 5 eV.", "Between 0.5 and 5 eV, a small sphere of it in water absorbs with its most prominent peak at 2.91 eV, where its cross-section for each volume is 55 μm² per μm³ and ε is −2.0 + 5.3i. The sphere's plasmon needs ε₁ near −3.5 and a small ε₂."]}, "run_times": {"this_property": ["r²SCAN single point with independent-particle optics (4 atoms, 9×9×9 k-mesh, 73 bands, k·p interpolation between the k-points): 55 s on 4 vCPUs (Intel Xeon)."]}}